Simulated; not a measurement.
{"formula": "BaMnPF", "space_group": "P4/nmm", "property": "magnetic ground state among collinear orders", "method": {"name": "r²SCAN", "program": "dft", "known_error": "On insulators without a U in our tests, it told rightly whether a magnet has a net moment or is an antiferromagnet in 124 of 135, missed measured ordered moments by 0.4 μB on average, and gave an order to 9 of 22 that really have none."}, "notes": ["The moments are spins alone, and a site's is that within a sphere whose radius is about 0.4 of its atom's shortest bond."], "caution": "Some of these results are doubtful; see the notes after them.", "structure": {"origin_choice": 2, "cell": {"a": 4.166, "c": 9.522}, "sites": [["Ba", "2c", 0.25, 0.25, 0.3329], ["Mn", "2a", 0.75, 0.25, 0], ["P", "2c", 0.25, 0.25, 0.8593], ["F", "2b", 0.75, 0.25, 0.5]], "relaxed_in": "r²SCAN", "starting_structure": "a measured one from the Crystallography Open Database"}, "values": {"magnetic_order": "antiferromagnetic", "kind_of_order_is_decided_in_this_method": true, "net_moment_μB_per_formula_unit": 0.0, "site_moments_μB": {"Mn": [3.85, -3.85]}, "list_of_orders": [{"order": "spins opposed in all of the Mn–Mn pairs at 3.01 Å, none at 4.25 Å and all at 9.47 Å", "energy_meV_per_magnetic_atom": -457}, {"order": "the ground state's order (spins opposed in all of the Mn–Mn pairs at 3.01 Å, none at 4.25 Å and none at 9.47 Å)", "energy_meV_per_magnetic_atom": -457}, {"order": "spins opposed in half of the Mn–Mn pairs at 3.01 Å, all at 4.25 Å and all at 9.47 Å", "energy_meV_per_magnetic_atom": -363}, {"order": "spins opposed in half of the Mn–Mn pairs at 3.01 Å, all at 4.25 Å and none at 9.47 Å", "energy_meV_per_magnetic_atom": -363}, {"order": "parallel spins", "energy_meV_per_magnetic_atom": 0}]}, "ground_state": {"method": "r²SCAN", "program": "dft", "energy_above_hull_meV_per_atom": 0}, "notes_on_the_results": {"notes": ["By their coarse meshes of k-points, the list's energies can be several meV off.", "Spins are opposed in all of the Mn–Mn pairs at 2.95 Å and in none at 4.17 Å. The spins form alternating (100) layers, 2.1 Å apart.", "This is the lowest state found from eight collinear starts. The list's distances and energies, per Mn, are from rougher runs with fewer k-points, on the structure relaxed from parallel spins. With the two compared states relaxed and with the full k-points, this state lies 499 meV per Mn below parallel spins. The list leaves out further states, from −301 up. In the list, the state at 0 is a metal.", "Without a U, the gap in r²SCAN of a compound with moments on an open d shell can be several times too narrow."]}}